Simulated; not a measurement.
{"formula": "CaBi4Cu3O12", "space_group": "Im-3", "property": "electric field gradients and quadrupole couplings", "method": {"name": "r²SCAN+U (U = 3 eV on Cu)", "program": "dft", "known_error": "In our tests on 74 crystals, none a known magnet or with a U, 83 quadrupole couplings lay typically 10% from the measured ones, but small ones can be far off, and in four salts with nearly degenerate d orbitals Fe's Mössbauer splittings were mostly 1.6 to 3 times too large."}, "notes": ["The gradients are for atoms at rest. Vzz is the tensor's principal value of largest size. A coupling is the size of eQVzz/h, for the isotope's tabulated quadrupole moment Q (Stone, IAEA, INDC(NDS)-0833, 2021, and for Bi arXiv:2503.19488). The gradients are calculated with harder PAW data than usual, which can change the gradients at elements other than Bi by about a tenth.", "Spin–orbit coupling is left out, which can move the gradients at and beside Bi. In our tests it moved some heavy elements' by next to nothing, and Bi's in Bi₂Se₃ by over half.", "The gradients are those of the magnetic state, whose order, uneven filling of the orbitals or slight distortion can give a site a gradient or an asymmetry that the structure's symmetry forbids. Where it makes a site's atoms differ, the largest is given. An NQR line leaves out the hyperfine field of that order, which would split it.", "The remaining notes are on the crystal's structure and ground state.", "r²SCAN+U can choose the wrong magnetic order, or give one to a crystal that really has none."], "caution": "Some of these results are doubtful; see the notes after them.", "structure": {"cell": {"a": 8.085}, "sites": [["Ca", "2a", 0, 0, 0], ["Bi", "8c", 0.25, 0.25, 0.25], ["Cu", "6b", 0, 0.5, 0.5], ["O", "24g", 0, 0.1591, 0.3146]], "relaxed_in": "r²SCAN+U (U = 3 eV on Cu)", "starting_structure": "a calculated one from the Alexandria database"}, "values": {"sites": {"Ca": {"Vzz_1e21_V_per_m2": 0.0}, "Bi": {"Vzz_1e21_V_per_m2": -2.81, "asymmetry": 0.0, "Vzz_axis": "along ⟨111⟩", "isotope": "209Bi", "quadrupole_coupling_size_MHz": 28.7, "highest_NQR_line_MHz": 4.78}, "Cu": {"Vzz_1e21_V_per_m2": -6.58, "asymmetry": 0.46, "isotope": "63Cu", "quadrupole_coupling_size_MHz": 35.0, "highest_NQR_line_MHz": 18.1}, "O": {"Vzz_1e21_V_per_m2": -9.55, "asymmetry": 0.63, "isotope": "17O", "quadrupole_coupling_size_MHz": 5.91, "highest_NQR_line_MHz": 1.66}}}, "ground_state": {"method": "r²SCAN+U", "program": "dft", "energy_above_hull_meV_per_atom": 100, "magnetic_order": "antiferromagnetic"}, "notes_on_the_results": {"notes": ["Among the atoms of Bi, Vzz lies along 4 different directions.", "By Löwdin's projections, Bi's p orbital along the axis of Vzz holds 0.57 electrons, and the two across it 0.55 each on average. These counts move charge from anions to cations, so they compare only between sites with like neighbours, and to about 0.03 electron. In our tests an imbalance of under 0.2 electron followed the gradient poorly.", "At Cu and O, a coarser mesh of k-points may change the gradient by up to a quarter, or by 0.04 × 10²¹ V/m² where it is small.", "The remaining notes are on the crystal's structure and ground state.", "The electrons with a U may settle in several states, and this is the lowest that a search found in this cell.", "The crystal comes out as a metal with its U, which suits insulators: a U favours moments, and an order of charges or orbitals that would open a gap can be missed."]}, "run_times": {"this_property": ["r²SCAN+U single point with electric field gradients, 2 runs (40 atoms, spin-polarised, 800 eV cutoff): 2.5 min (5×5×5 k-mesh) and 2.6 min (250 k-points) on 16 vCPUs (Intel Xeon).", "r²SCAN+U single point (40 atoms, 6×6×6 k-mesh, spin-polarised): 1.7 min on 16 vCPUs (Intel Xeon).", "Together these used 1.8 vCPU-hours."]}}